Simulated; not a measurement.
{"material": "amorphous SiO₂/largely crystalline HfO₂ with an oxide layer of 75% Al and 25% Ga", "family": "dipole layers between amorphous silica and largely crystalline hafnia", "design": {"dopant": "Ga", "codopant": "Al", "share": 75}, "added_cations_1e14_per_cm2": {"Al": 5.44, "Ga": 1.81}, "method": "Learned potentials made this structure. NEP89 quenched the two films, and PET-MAD relaxed them, and then, with every mass set to 25 u, melted the middle of the stack at 5000 K, held it at 3200 K for 4.5 ps, cooled it to 1400 K in 9 ps and then to 100 K, and relaxed it. r²SCAN at 500 eV (PAW, Γ point, dipole correction) then relaxed it for up to 12 steps, towards 0.12 eV/Å. Atoms tagged 0 stayed where the potentials put them, and those tagged 2 moved as one body. The undoped stacks' and crystalline oxides' values were calculated beforehand in the DFT code, with the same PAW files. A threshold shift is the vacuum step of a blank, which is the same stack with a layer of HfO₂, less this stack's.", "check_against_measurements": "This method missed its check: for six elements, differences between mean shifts were 0.32 V off, where 0.25 was allowed and predicting no change gives 0.44. That supports a large change's direction, and not its size. The other quantities are unchecked. Measured with Al alone, in other stacks: +40 mV for each 10¹⁴/cm² (Suarez-Segovia et al., IEEE Electron Device Letters), and +0.12 V for 0.56 nm of its oxide (Zheng et al., IEEE Transactions on Electron Devices, 2022). No measured shift was compared for Ga.", "limits": "There is no silicon channel, gate metal or fixed charge, and the layer was put at the interface by hand. The potentials have no explicit long-range electrostatics. PET-MAD's energies favour large dipoles more than r²SCAN's do, so it probably exaggerates differences between layers. The slab's free faces can set its gap. The melt's height is fixed by an assumed volume for each oxide, which the added thickness mostly repeats.", "note": "This is one small glass. Its step scatters from glass to glass by 0.6 to 1.2 V, depending on the layer, so only the mean of many is a prediction. A state's shares are as the DFT code divides it among the atoms, and another division would give other shares.", "zero_of_the_shifts": "The blank only adds HfO₂ to HfO₂, which should shift nothing, yet its vacuum step lies 0.26 ± 0.05 V from that of the stack with no layer, for an unknown cause. So the zero of these shifts is unsure by about that much, and those from the blank were mostly more negative than the measured ones.", "threshold_shift_of_all_cells_V": {"mean": 0.193, "standard_error": 0.076, "cells": 128, "mean_from_the_stack_with_no_layer": 0.458}, "r2SCAN": {"vacuum_step_hafnia_less_silica_eV": -1.32, "slab_gap_eV": 4.023, "highest_filled_state_shares": {"O": 0.95, "Si": 0.0, "Hf": 0.05, "Al": 0.0, "Ga": 0.0}, "lowest_empty_state_shares": {"O": 0.43, "Si": 0.07, "Hf": 0.46, "Al": 0.03, "Ga": 0.01}, "threshold_shift_V": -0.25, "largest_force_left_eV_per_angstrom": 0.091, "dopants": {"Al": {"effective_coordination_number": 4.06, "oxygen_bond_angstrom": 1.803, "share_of_its_oxygens_on_Si": 0.5, "share_of_its_oxygens_on_Hf": 0.58}, "Ga": {"effective_coordination_number": 4.47, "oxygen_bond_angstrom": 1.919, "share_of_its_oxygens_on_Si": 0.3, "share_of_its_oxygens_on_Hf": 0.8}}, "Si_O_Si_bridges": 39, "oxygens_on_one_Si": 18, "O_O_bonds": 0}, "structure_from_the_learned_potentials": {"cell_angstrom": [10.5, 10.5, 29.0], "elements": "O Si Si O O Si Si O O Si O O O O O O Si Si O O O O O Si O O O O O Si O O Si Si Si O O O O O Si O Si O O Si O Si O O O O O O Si Si Si O Si O Si O O O O O Si Si Si O O O O O O O Hf O O Hf Hf O Hf O Hf O O Hf O O O Hf O O Hf O Hf O O Hf O O O O Hf O O O Hf Hf O O O Hf O Hf O Hf O O O Hf O Hf O Hf O O O Hf O O Hf O O Hf O Hf O O O Hf O O O O O Al Al Al Al O O O O Al Al Ga O Ga O O O O", "tags": "01110110100100100000110011110000010110001101001101000110001101001101100012212112121121211212222111121122221221122221211121122112121112212211212211111111111111111111", "positions_angstrom": [[3.617, 1.126, 7.603], [9.572, 3.191, 11.397], [5.961, 0.867, 10.564], [7.372, 0.471, 9.884], [2.63, 7.328, 5.776], [5.786, 4.421, 13.683], [2.502, 10.312, 13.438], [6.095, 4.151, 6.013], [7.346, 5.004, 13.897], [1.507, 3.139, 6.399], [9.418, 0.23, 6.23], [2.468, 8.827, 10.123], [2.141, 4.634, 6.16], [0.182, 6.115, 6.222], [5.879, 2.504, 10.307], [10.441, 2.784, 6.066], [6.279, 2.517, 6.203], [1.749, 6.162, 6.552], [7.219, 9.412, 7.082], [8.988, 1.961, 8.153], [2.424, 0.12, 11.895], [0.477, 4.036, 11.638], [2.459, 2.173, 5.502], [8.832, 9.543, 7.182], [3.783, 2.191, 13.352], [5.05, 7.562, 11.495], [9.726, 7.762, 15.153], [1.456, 9.162, 13.838], [9.32, 8.074, 6.786], [2.61, 7.685, 8.872], [4.846, 8.746, 6.543], [6.202, 2.205, 7.802], [6.778, 5.261, 7.004], [9.741, 8.9, 16.319], [9.443, 6.507, 7.158], [9.633, 1.742, 10.567], [4.057, 2.321, 15.871], [1.699, 2.822, 7.994], [9.465, 6.393, 8.789], [7.808, 2.2, 5.752], [0.778, 5.635, 11.939], [7.13, 6.462, 10.306], [3.26, 8.761, 6.319], [9.899, 6.376, 11.302], [5.09, 1.649, 5.487], [9.194, 1.832, 6.528], [2.524, 1.332, 9.825], [3.002, 10.382, 10.402], [9.324, 9.931, 8.681], [8.666, 4.259, 10.476], [3.969, 6.852, 9.185], [2.619, 8.9, 7.797], [6.53, 4.688, 8.503], [5.975, 0.407, 12.127], [2.928, 2.39, 14.709], [3.077, 2.262, 8.63], [6.088, 8.315, 7.449], [6.265, 6.781, 6.959], [8.742, 5.882, 10.209], [2.071, 0.908, 14.653], [3.602, 1.123, 5.972], [4.055, 10.036, 13.789], [8.343, 5.433, 6.659], [1.749, 6.509, 8.16], [4.626, 0.007, 10.108], [10.372, 10.326, 15.927], [5.746, 3.326, 8.88], [8.868, 0.9, 9.382], [5.578, 7.14, 10.005], [5.972, 8.356, 9.082], [3.092, 10.142, 5.469], [4.138, 3.494, 8.73], [6.312, 0.076, 14.519], [0.116, 7.848, 21.507], [0.165, 9.599, 23.462], [9.094, 3.836, 19.038], [1.531, 9.598, 21.987], [1.409, 2.626, 19.837], [2.277, 6.028, 11.384], [6.78, 2.591, 22.006], [7.275, 7.648, 18.464], [5.368, 0.846, 21.517], [5.519, 8.797, 13.261], [7.587, 6.437, 16.908], [9.371, 4.342, 23.098], [2.822, 8.899, 16.052], [8.224, 9.595, 23.527], [0.468, 7.995, 19.351], [1.816, 6.078, 16.088], [7.891, 4.341, 21.719], [6.052, 3.864, 17.614], [6.78, 6.092, 22.005], [2.966, 9.596, 23.522], [8.225, 6.095, 23.527], [1.53, 2.597, 21.985], [7.525, 1.015, 18.226], [5.75, 0.672, 19.305], [5.148, 8.041, 17.841], [5.004, 4.811, 15.038], [6.783, 9.593, 22.001], [1.314, 9.752, 19.909], [6.583, 9.403, 19.832], [5.41, 2.591, 23.478], [5.364, 4.341, 21.519], [1.53, 6.098, 21.987], [2.646, 7.848, 21.703], [3.699, 4.403, 17.689], [7.894, 7.843, 21.714], [9.37, 7.844, 23.097], [4.435, 7.675, 19.658], [1.044, 5.971, 19.737], [5.365, 7.837, 21.519], [8.224, 2.591, 23.531], [9.372, 0.844, 23.096], [5.41, 6.09, 23.478], [2.423, 0.925, 19.34], [0.114, 4.346, 21.506], [4.933, 4.053, 19.39], [3.986, 9.913, 19.329], [0.86, 4.418, 17.647], [0.167, 2.597, 23.463], [8.167, 6.49, 15.092], [5.354, 0.1, 17.259], [4.113, 4.345, 23.1], [5.409, 9.594, 23.468], [2.034, 7.414, 14.6], [3.784, 7.349, 13.624], [2.648, 0.845, 21.701], [6.81, 7.752, 14.204], [4.113, 7.844, 23.1], [3.783, 5.77, 19.718], [7.927, 2.282, 15.969], [7.785, 2.964, 18.02], [2.644, 4.35, 21.703], [0.166, 6.095, 23.464], [7.115, 0.331, 16.291], [0.119, 0.851, 21.505], [4.114, 0.844, 23.098], [4.122, 2.155, 19.354], [6.567, 2.69, 19.835], [7.897, 0.844, 21.711], [2.349, 5.788, 18.064], [2.967, 2.596, 23.514], [2.967, 6.098, 23.519], [9.005, 2.787, 12.843], [6.335, 6.354, 19.714], [4.968, 4.987, 12.419], [3.828, 6.28, 12.179], [1.621, 10.276, 16.033], [3.9, 9.413, 17.443], [0.734, 4.585, 15.837], [8.16, 9.159, 16.782], [6.294, 2.846, 13.717], [9.032, 7.733, 19.242], [2.404, 0.427, 17.462], [4.724, 3.827, 16.406], [5.359, 1.333, 13.554], [0.289, 4.119, 19.473], [0.941, 6.105, 13.502], [8.326, 3.365, 14.403], [1.79, 3.48, 14.972], [9.508, 4.669, 15.309], [2.607, 7.757, 18.594], [0.276, 8.346, 17.418]]}, "structure_after_r2SCAN": {"cell_angstrom": [10.5, 10.5, 29.0], "elements": "O Si Si O O Si Si O O Si O O O O O O Si Si O O O O O Si O O O O O Si O O Si Si Si O O O O O Si O Si O O Si O Si O O O O O O Si Si Si O Si O Si O O O O O Si Si Si O O O O O O O Hf O O Hf Hf O Hf O Hf O O Hf O O O Hf O O Hf O Hf O O Hf O O O O Hf O O O Hf Hf O O O Hf O Hf O Hf O O O Hf O Hf O Hf O O O Hf O O Hf O O Hf O Hf O O O Hf O O O O O Al Al Al Al O O O O Al Al Ga O Ga O O O O", "tags": "01110110100100100000110011110000010110001101001101000110001101001101100012212112121121211212222111121122221221122221211121122112121112212211212211111111111111111111", "positions_angstrom": [[3.617, 1.126, 7.603], [9.388, 3.16, 11.387], [5.885, 0.834, 10.565], [7.291, 0.432, 9.858], [2.63, 7.328, 5.776], [5.393, 4.264, 13.665], [2.147, 10.19, 13.314], [6.095, 4.151, 6.013], [6.93, 4.859, 13.922], [1.507, 3.139, 6.399], [9.418, 0.23, 6.23], [2.422, 8.79, 10.118], [2.141, 4.634, 6.16], [0.182, 6.115, 6.222], [5.84, 2.477, 10.299], [10.441, 2.784, 6.066], [6.279, 2.517, 6.203], [1.749, 6.162, 6.552], [7.219, 9.412, 7.082], [8.988, 1.961, 8.153], [2.081, 0.084, 11.788], [0.304, 3.968, 11.649], [2.459, 2.173, 5.502], [8.832, 9.543, 7.182], [3.431, 2.107, 13.31], [4.948, 7.484, 11.486], [9.283, 7.608, 15.088], [1.164, 8.978, 13.692], [9.32, 8.074, 6.786], [2.61, 7.685, 8.872], [4.846, 8.746, 6.543], [6.202, 2.205, 7.802], [6.778, 5.261, 7.004], [9.281, 8.757, 16.233], [9.443, 6.507, 7.158], [9.51, 1.707, 10.588], [3.606, 2.172, 15.846], [1.699, 2.822, 7.994], [9.465, 6.393, 8.789], [7.808, 2.2, 5.752], [0.615, 5.566, 11.901], [7.061, 6.446, 10.289], [3.26, 8.761, 6.319], [9.759, 6.335, 11.3], [5.09, 1.649, 5.487], [9.194, 1.832, 6.528], [2.501, 1.352, 9.823], [2.893, 10.374, 10.388], [9.324, 9.931, 8.681], [8.552, 4.232, 10.409], [3.969, 6.852, 9.185], [2.619, 8.9, 7.797], [6.53, 4.688, 8.503], [5.84, 0.382, 12.127], [2.525, 2.259, 14.638], [3.077, 2.262, 8.63], [6.088, 8.315, 7.449], [6.265, 6.781, 6.959], [8.659, 5.857, 10.167], [1.682, 0.764, 14.535], [3.602, 1.123, 5.972], [3.727, 9.985, 13.612], [8.343, 5.433, 6.659], [1.749, 6.509, 8.16], [4.528, -0.027, 10.128], [9.934, 10.155, 15.775], [5.746, 3.326, 8.88], [8.797, 0.879, 9.371], [5.53, 7.137, 9.993], [5.972, 8.356, 9.082], [3.092, 10.142, 5.469], [4.138, 3.494, 8.73], [5.908, -0.086, 14.518], [-0.511, 7.708, 21.471], [-0.462, 9.459, 23.426], [8.539, 3.805, 18.96], [0.904, 9.458, 21.951], [0.807, 2.487, 19.79], [2.091, 5.995, 11.322], [6.153, 2.451, 21.969], [6.725, 7.49, 18.426], [4.742, 0.706, 21.481], [5.25, 8.695, 13.275], [7.14, 6.276, 16.912], [8.744, 4.202, 23.061], [2.403, 8.841, 16.0], [7.597, 9.455, 23.491], [-0.101, 7.878, 19.311], [1.41, 5.969, 16.043], [7.264, 4.201, 21.682], [5.531, 3.738, 17.576], [6.153, 5.952, 21.969], [2.34, 9.456, 23.485], [7.598, 5.955, 23.491], [0.904, 2.457, 21.948], [7.013, 0.885, 18.234], [5.202, 0.552, 19.268], [4.629, 7.91, 17.791], [4.525, 4.656, 14.97], [6.156, 9.453, 21.964], [0.741, 9.626, 19.866], [5.964, 9.258, 19.802], [4.783, 2.451, 23.441], [4.737, 4.2, 21.483], [0.903, 5.958, 21.95], [2.019, 7.708, 21.667], [3.183, 4.284, 17.631], [7.267, 7.703, 21.677], [8.743, 7.704, 23.061], [3.873, 7.56, 19.608], [0.467, 5.84, 19.691], [4.738, 7.697, 21.482], [7.597, 2.451, 23.494], [8.745, 0.704, 23.06], [4.784, 5.949, 23.442], [1.847, 0.8, 19.285], [-0.513, 4.206, 21.469], [4.366, 3.917, 19.343], [3.422, 9.801, 19.236], [0.367, 4.292, 17.588], [-0.46, 2.457, 23.426], [7.779, 6.306, 15.111], [4.876, -0.018, 17.221], [3.486, 4.205, 23.063], [4.782, 9.453, 23.432], [1.794, 7.299, 14.556], [3.556, 7.274, 13.575], [2.021, 0.705, 21.665], [6.458, 7.608, 14.238], [3.486, 7.704, 23.063], [3.235, 5.64, 19.678], [7.501, 2.17, 15.972], [7.247, 2.845, 18.01], [2.017, 4.21, 21.667], [-0.461, 5.955, 23.427], [6.679, 0.224, 16.296], [-0.508, 0.711, 21.469], [3.487, 0.704, 23.061], [3.554, 2.023, 19.315], [6.005, 2.569, 19.801], [7.27, 0.704, 21.674], [1.825, 5.668, 18.037], [2.34, 2.456, 23.478], [2.34, 5.958, 23.482], [8.708, 2.797, 12.796], [5.784, 6.221, 19.682], [4.684, 4.866, 12.356], [3.644, 6.228, 12.106], [1.17, 10.188, 15.938], [3.447, 9.316, 17.397], [0.341, 4.468, 15.774], [7.71, 9.05, 16.713], [5.923, 2.696, 13.725], [8.46, 7.719, 19.206], [1.812, 0.379, 17.4], [4.223, 3.706, 16.362], [4.982, 1.184, 13.504], [-0.262, 4.009, 19.415], [0.757, 5.987, 13.469], [7.935, 3.235, 14.367], [1.38, 3.338, 14.92], [9.127, 4.553, 15.249], [2.065, 7.626, 18.565], [-0.233, 8.208, 17.375]]}, "run_times": ["melt and quench of 2 cells with the learned potential PET-MAD, 64 runs (164 atoms): 2,020 to 6,448 s each on 4 vCPUs (AMD EPYC, Intel Xeon).", "r²SCAN relaxation, 128 runs (164 atoms): 102 to 666 s each on 16 vCPUs (AMD EPYC, Intel Xeon).", "HSE06 single point, 4 runs (164 atoms): 408 to 1,128 s each on 16 vCPUs (AMD EPYC, Intel Xeon)."]}